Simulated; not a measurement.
{"formula": "Co3ZnAl4", "space_group": "P4/mmm", "property": "relaxed structure and formation energy", "method": {"name": "r²SCAN", "program": "dft", "known_error": "On magnetic metals in our tests, it missed measured formation enthalpies by 0.08 eV per atom and volumes by 2% on average. Its competing phases and elements may have used any of our builds. Put on one zero, their energies agreed within 0.13 meV per atom in nine of ten, but about one magnetic run in fifty ended in another state."}, "notes": ["A learned potential took the relaxation's first steps, and DFT finished it. No distortion of lower symmetry was looked for, except any that an order of spins or orbitals brings, so the crystal may be unstable against one.", "The hull is built from a list of measured and predicted phases of these elements, in the same method. Most of those were relaxed by a learned potential and then loosely by DFT, which in a few left the potential's cell as it was.", "In our tests the cohesive energies of 22 transition metals missed by 0.4 eV per atom on average, and a compound carries its elements' errors in proportion.", "The states at the Fermi level are averaged over about 0.1 eV.", "A label such as Co1 counts that element's sites, in the structure's order.", "The formation energy is relative to ferromagnetic fcc Co (lower in r²SCAN than its usual form), hcp Zn and fcc Al.", "Our list of phases has no other structure of this formula, so none was compared.", "r²SCAN puts the magnetic metals Cr, Fe and Co too low in energy beside many of their compounds, so one that has been made can seem unstable, most of all where that element is among its competing phases. In our tests, the formation energies of CoSb, Co₂P, Zr₂Co, HfCo₂, FeGe, FeSi and Cr₃Si lay about 0.1 to 0.2 eV per atom above measured ones, but those of Pt's alloys with Cr or Fe (CrPt₃, FePt, FePt₃ and Fe₃Pt) lay about as far below.", "r²SCAN can give a metal moments that are too large, or that the real one lacks, and can choose the wrong order."], "structure": {"cell": {"a": 2.894, "c": 11.676}, "sites": [["Co", "1a", 0, 0, 0], ["Co", "2g", 0, 0, 0.2422], ["Zn", "1b", 0, 0, 0.5], ["Al", "2h", 0.5, 0.5, 0.1183], ["Al", "2h", 0.5, 0.5, 0.352]], "relaxed_in": "r²SCAN", "before_relaxation": {"source": "a calculated one from the Alexandria database", "space_group": "P4/mmm", "cell": {"a": 2.833, "c": 12.541}, "sites": [["Co", "1a", 0, 0, 0], ["Co", "2g", 0, 0, 0.2344], ["Zn", "1b", 0, 0, 0.5], ["Al", "2h", 0.5, 0.5, 0.1157], ["Al", "2h", 0.5, 0.5, 0.3454]]}}, "values": {"formation_energy_eV_per_atom": -0.389, "energy_above_hull_meV_per_atom": 44, "cohesive_energy_eV_per_atom": 4.14, "band_gap_eV": 0.0, "states_at_fermi_level_per_eV_per_atom": 0.22, "unenhanced_sommerfeld_coefficient_mJ_per_K2_per_mol_of_atoms": 0.52, "density_g_per_cm3": 5.94, "volume_Å3_per_atom": 12.23, "magnetic_order": "antiferromagnetic", "kind_of_order_is_decided_in_this_method": true, "net_moment_μB_per_formula_unit": 0.0, "dimensions_of_bonding": 3, "is_polar": false, "nearest_neighbours_Å": {"Co–Al": 2.42, "Zn–Al": 2.68}, "neighbours": {"Co1": "8 Al at 2.47 Å and 6 Co (2 at 2.83 and 4 at 2.89 Å)", "Co2": "8 Al (4 at 2.42 and 4 at 2.51 Å), 5 Co (1 at 2.83 and 4 at 2.89 Å) and 1 Zn at 3.01 Å", "Zn": "8 Al at 2.68 Å, 4 Zn at 2.89 Å and 2 Co at 3.01 Å", "Al1": "8 Co (4 at 2.47 and 4 at 2.51 Å) and 6 Al (1 at 2.73, 1 at 2.76 and 4 at 2.89 Å)", "Al2": "4 Co at 2.42 Å, 4 Zn at 2.68 Å and 5 Al (1 at 2.73 and 4 at 2.89 Å)"}, "lowest_mixture_of_other_formulas": [{"formula": "CoAl", "space_group": "Pm-3m", "share_of_atoms": 0.583, "formation_energy_eV_per_atom": -0.537, "structure_is_from": "the Materials Project"}, {"formula": "Co2Al5", "space_group": "P6_3/mmc", "share_of_atoms": 0.292, "formation_energy_eV_per_atom": -0.408, "structure_is_from": "the Materials Project"}, {"formula": "Zn", "share_of_atoms": 0.125}], "energy_above_that_mixture_meV_per_atom": 44}, "notes_on_the_results": {"notes": ["Its electrons could fill whole bands, but these overlap the next by at least 1.76 eV."]}, "run_times": {"relaxation_and_ground_state": ["The learned potential PET-OMat, first guess at the structure, which DFT may not use (8 atoms): 7 s on 4 vCPUs (AMD EPYC).", "r²SCAN single point, 19 runs: from 9 s (8 atoms, 484 k-points, light settings) to 45 s (8 atoms, 1,152 k-points, spin-polarised) on 4 vCPUs (AMD EPYC), summing to 6.0 min.", "r²SCAN single point, 7 runs (16 atoms, spin-polarised): from 8 s (256 k-points, light settings) to 17 s (576 k-points) on 16 vCPUs (AMD EPYC), summing to 78 s.", "r²SCAN relaxation, 4 runs (spin-polarised): from 8 s (8 atoms, 392 k-points, 4 steps) to 26 s (16 atoms, 576 k-points, 4 steps) on 16 vCPUs (AMD EPYC), summing to 70 s.", "r²SCAN single point with band energies (16 atoms, 576 k-points, bands at 126 k-points, spin-polarised): 21 s on 16 vCPUs (AMD EPYC).", "Together these used 70 vCPU-minutes."]}}